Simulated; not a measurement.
{"series": "Ions by the loss of Br from SnBr2X2, in the gas", "what_changes": "the ligand X", "about": "These values are gathered from the members' own records, and the series may have further members that aren't given here. A pair of members is compared in the methods that have both. The methods disagree on it if two put it in opposite orders, each by more than any stated margin, and it's otherwise too close to tell if one is within that margin. Signs are counted likewise. A percentage is null where the mean size is within the margin. Agreement between methods doesn't show that they're right.", "quantities": [{"quantity": "the threshold at 0 K of dissociative attachment, with the electron on what is lost, in eV", "methods_and_checks": ["A threshold is the least energy that an electron has to bring for the parts at rest, with no barrier or resonance calculated, and a negative one means that the step gives out energy. Single points in PySCF, in a triple-zeta basis with diffuse functions (quadruple zeta for CCSD(T)), on ωB97X-D3(BJ) structures, with a shared spin–orbit shift and, unless the value is vertical, zero-point energy. A member may never have been made. Each ion has the lowest form that any start reached. Other isomers weren't searched for, and may lie lower. Thresholds of attachment aren't checked against measurements."], "members": [{"member": "e⁻ + SnH2Br2 → SnH2Br + Br⁻ (X = H)", "ωB97M-V": 0.01, "PBE0-D3(BJ)": 0.04, "r²SCAN-D4": -0.04, "B2GP-PLYP-D3(BJ)": 0.08, "CCSD(T)": 0.05}, {"member": "e⁻ + SnMe2Br2 → SnMe2Br + Br⁻ (X = Me)", "ωB97M-V": 0.18, "PBE0-D3(BJ)": 0.2, "r²SCAN-D4": 0.12, "B2GP-PLYP-D3(BJ)": 0.24, "CCSD(T)": 0.22}, {"member": "e⁻ + SnF2Br2 → SnF2Br + Br⁻ (X = F)", "ωB97M-V": -0.29, "PBE0-D3(BJ)": -0.28, "r²SCAN-D4": -0.35, "B2GP-PLYP-D3(BJ)": -0.24, "CCSD(T)": -0.2}, {"member": "e⁻ + SnCl2Br2 → SnCl2Br + Br⁻ (X = Cl)", "ωB97M-V": -0.3, "PBE0-D3(BJ)": -0.31, "r²SCAN-D4": -0.39, "B2GP-PLYP-D3(BJ)": -0.26, "CCSD(T)": -0.24}], "agreement": {"margin": 0.05, "all methods": {"on_each_member's_sign": {"agree": 3, "disagree": 0, "too_close_to_tell": 1}, "on_each_pair's_order": {"agree": 5, "disagree": 0, "too_close_to_tell": 1}}, "PBE0-D3(BJ) against ωB97M-V": {"on_each_member's_sign": {"agree": 3, "disagree": 0, "too_close_to_tell": 1}, "on_each_pair's_order": {"agree": 5, "disagree": 0, "too_close_to_tell": 1}, "mean_difference": 0.0125, "mean_absolute_difference_as_percent_of_the_mean_size": 9.0, "mean_absolute_difference_in_changes_between_members_as_percent_of_their_mean_size": 7.5}, "r²SCAN-D4 against ωB97M-V": {"on_each_member's_sign": {"agree": 3, "disagree": 0, "too_close_to_tell": 1}, "on_each_pair's_order": {"agree": 5, "disagree": 0, "too_close_to_tell": 1}, "mean_difference": -0.065, "mean_absolute_difference_as_percent_of_the_mean_size": 33.3, "mean_absolute_difference_in_changes_between_members_as_percent_of_their_mean_size": 6.9}, "B2GP-PLYP-D3(BJ) against ωB97M-V": {"on_each_member's_sign": {"agree": 3, "disagree": 0, "too_close_to_tell": 1}, "on_each_pair's_order": {"agree": 5, "disagree": 0, "too_close_to_tell": 1}, "mean_difference": 0.055, "mean_absolute_difference_as_percent_of_the_mean_size": 28.2, "mean_absolute_difference_in_changes_between_members_as_percent_of_their_mean_size": 5.7}, "CCSD(T) against ωB97M-V": {"on_each_member's_sign": {"agree": 3, "disagree": 0, "too_close_to_tell": 1}, "on_each_pair's_order": {"agree": 5, "disagree": 0, "too_close_to_tell": 1}, "mean_difference": 0.0575, "mean_absolute_difference_as_percent_of_the_mean_size": 29.5, "mean_absolute_difference_in_changes_between_members_as_percent_of_their_mean_size": 9.8}}}, {"quantity": "the threshold at 0 K of dissociative ionisation, in eV", "methods_and_checks": ["A threshold is the least energy that an electron has to bring for the parts at rest, with no barrier or resonance calculated, and a negative one means that the step gives out energy. Single points in PySCF, in a triple-zeta basis with diffuse functions (quadruple zeta for CCSD(T)), on ωB97X-D3(BJ) structures, with a shared spin–orbit shift and, unless the value is vertical, zero-point energy. A member may never have been made. Each ion has the lowest form that any start reached. Other isomers weren't searched for, and may lie lower. The check that follows covers only the members that are marked as within it. On 16 measured thresholds of dissociative ionisation (of halomethanes, three hydrides and three carbonyls), ωB97M-V is off by a mean of 0.25 eV (2.1%), which passes the limit of 3% that was set beforehand, as do its trends."], "members": [{"member": "e⁻ + SnH2Br2 → SnH2Br⁺ + Br + 2 e⁻ (X = H)", "ωB97M-V": 10.95, "PBE0-D3(BJ)": 11.03, "r²SCAN-D4": 11.11, "B2GP-PLYP-D3(BJ)": 11.0, "CCSD(T)": 11.03}, {"member": "e⁻ + SnMe2Br2 → SnMe2Br⁺ + Br + 2 e⁻ (X = Me)", "ωB97M-V": 10.32, "PBE0-D3(BJ)": 10.35, "r²SCAN-D4": 10.42, "B2GP-PLYP-D3(BJ)": 10.35, "CCSD(T)": 10.4}, {"member": "e⁻ + SnF2Br2 → SnF2Br⁺ + Br + 2 e⁻ (X = F)", "ωB97M-V": 12.23, "PBE0-D3(BJ)": 12.29, "r²SCAN-D4": 12.35, "B2GP-PLYP-D3(BJ)": 12.29, "CCSD(T)": 12.31}, {"member": "e⁻ + SnCl2Br2 → SnCl2Br⁺ + Br + 2 e⁻ (X = Cl)", "ωB97M-V": 11.45, "PBE0-D3(BJ)": 11.49, "r²SCAN-D4": 11.56, "B2GP-PLYP-D3(BJ)": 11.49, "CCSD(T)": 11.51}], "agreement": {"margin": 0.05, "all methods": {"on_each_member's_sign": {"agree": 4, "disagree": 0}, "on_each_pair's_order": {"agree": 6, "disagree": 0}}, "PBE0-D3(BJ) against ωB97M-V": {"on_each_member's_sign": {"agree": 4, "disagree": 0}, "on_each_pair's_order": {"agree": 6, "disagree": 0}, "mean_difference": 0.0525, "mean_absolute_difference_as_percent_of_the_mean_size": 0.5, "mean_absolute_difference_in_changes_between_members_as_percent_of_their_mean_size": 2.7}, "r²SCAN-D4 against ωB97M-V": {"on_each_member's_sign": {"agree": 4, "disagree": 0}, "on_each_pair's_order": {"agree": 6, "disagree": 0}, "mean_difference": 0.123, "mean_absolute_difference_as_percent_of_the_mean_size": 1.1, "mean_absolute_difference_in_changes_between_members_as_percent_of_their_mean_size": 3.0}, "B2GP-PLYP-D3(BJ) against ωB97M-V": {"on_each_member's_sign": {"agree": 4, "disagree": 0}, "on_each_pair's_order": {"agree": 6, "disagree": 0}, "mean_difference": 0.045, "mean_absolute_difference_as_percent_of_the_mean_size": 0.4, "mean_absolute_difference_in_changes_between_members_as_percent_of_their_mean_size": 1.6}, "CCSD(T) against ωB97M-V": {"on_each_member's_sign": {"agree": 4, "disagree": 0}, "on_each_pair's_order": {"agree": 6, "disagree": 0}, "mean_difference": 0.075, "mean_absolute_difference_as_percent_of_the_mean_size": 0.7, "mean_absolute_difference_in_changes_between_members_as_percent_of_their_mean_size": 1.0}}}, {"quantity": "the threshold at 0 K of dissociative attachment, with the electron on what remains, in eV", "methods_and_checks": ["A threshold is the least energy that an electron has to bring for the parts at rest, with no barrier or resonance calculated, and a negative one means that the step gives out energy. Single points in PySCF, in a triple-zeta basis with diffuse functions (quadruple zeta for CCSD(T)), on ωB97X-D3(BJ) structures, with a shared spin–orbit shift and, unless the value is vertical, zero-point energy. A member may never have been made. Each ion has the lowest form that any start reached. Other isomers weren't searched for, and may lie lower. Thresholds of attachment aren't checked against measurements."], "members": [{"member": "e⁻ + SnH2Br2 → SnH2Br⁻ + Br (X = H)", "ωB97M-V": 0.64, "PBE0-D3(BJ)": 0.76, "r²SCAN-D4": 0.76, "B2GP-PLYP-D3(BJ)": 0.73, "CCSD(T)": 0.67}, {"member": "e⁻ + SnMe2Br2 → SnMe2Br⁻ + Br (X = Me)", "ωB97M-V": 1.03, "PBE0-D3(BJ)": 1.19, "r²SCAN-D4": 1.17, "B2GP-PLYP-D3(BJ)": 1.1, "CCSD(T)": 1.04}, {"member": "e⁻ + SnF2Br2 → SnF2Br⁻ + Br (X = F)", "ωB97M-V": -1.15, "PBE0-D3(BJ)": -1.0, "r²SCAN-D4": -0.97, "B2GP-PLYP-D3(BJ)": -1.12, "CCSD(T)": -1.07}, {"member": "e⁻ + SnCl2Br2 → SnCl2Br⁻ + Br (X = Cl)", "ωB97M-V": -1.13, "PBE0-D3(BJ)": -1.01, "r²SCAN-D4": -1.01, "B2GP-PLYP-D3(BJ)": -1.12, "CCSD(T)": -1.08}], "agreement": {"margin": 0.05, "all methods": {"on_each_member's_sign": {"agree": 4, "disagree": 0}, "on_each_pair's_order": {"agree": 5, "disagree": 0, "too_close_to_tell": 1}}, "PBE0-D3(BJ) against ωB97M-V": {"on_each_member's_sign": {"agree": 4, "disagree": 0}, "on_each_pair's_order": {"agree": 5, "disagree": 0, "too_close_to_tell": 1}, "mean_difference": 0.137, "mean_absolute_difference_as_percent_of_the_mean_size": 13.9, "mean_absolute_difference_in_changes_between_members_as_percent_of_their_mean_size": 1.8}, "r²SCAN-D4 against ωB97M-V": {"on_each_member's_sign": {"agree": 4, "disagree": 0}, "on_each_pair's_order": {"agree": 5, "disagree": 0, "too_close_to_tell": 1}, "mean_difference": 0.14, "mean_absolute_difference_as_percent_of_the_mean_size": 14.2, "mean_absolute_difference_in_changes_between_members_as_percent_of_their_mean_size": 2.4}, "B2GP-PLYP-D3(BJ) against ωB97M-V": {"on_each_member's_sign": {"agree": 4, "disagree": 0}, "on_each_pair's_order": {"agree": 5, "disagree": 0, "too_close_to_tell": 1}, "mean_difference": 0.05, "mean_absolute_difference_as_percent_of_the_mean_size": 5.1, "mean_absolute_difference_in_changes_between_members_as_percent_of_their_mean_size": 3.4}, "CCSD(T) against ωB97M-V": {"on_each_member's_sign": {"agree": 4, "disagree": 0}, "on_each_pair's_order": {"agree": 5, "disagree": 0, "too_close_to_tell": 1}, "mean_difference": 0.0425, "mean_absolute_difference_as_percent_of_the_mean_size": 4.3, "mean_absolute_difference_in_changes_between_members_as_percent_of_their_mean_size": 2.8}}}]}